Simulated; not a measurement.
{"formula": "Co4NiPt", "space_group": "Pmmm", "property": "band gap", "method": {"name": "HSE06, without phonons or spin–orbit coupling", "program": "dft", "known_error": "In our tests HSE06 closed several narrow gaps, of up to 0.3 eV, and an optical one of 0.75 eV. A zero can also be false where the real crystal has a lower symmetry."}, "notes": ["The remaining notes are on the crystal's structure and ground state.", "r²SCAN puts the magnetic metals Cr, Fe and Co too low in energy beside many of their compounds, so one that has been made can seem unstable, most of all where that element is among its competing phases.", "r²SCAN can give a metal moments that are too large, or that the real one lacks, and can choose the wrong order."], "values": {"band_gap_eV": 0.0}, "structure": {"cell": {"a": 2.576, "b": 3.504, "c": 7.73}, "sites": [["Co", "2q", 0, 0, 0.3124], ["Co", "2t", 0.5, 0.5, 0.1589], ["Ni", "1a", 0, 0, 0], ["Pt", "1h", 0.5, 0.5, 0.5]], "relaxed_in": "r²SCAN", "starting_structure": "a calculated one from the Alexandria database"}, "ground_state": {"method": "r²SCAN", "program": "dft", "energy_above_hull_meV_per_atom": 84, "band_gap_eV": 0.0, "band_gap_with_spin_orbit_eV": 0.0, "magnetic_order": "ferromagnetic"}, "notes_on_the_results": {"notes": ["Neither spin has a gap at the Fermi level in HSE06.", "HSE06's result is from a start with a U on the d or f orbitals (but none in the result), which ends 10 meV per atom below the usual start, with no atom moved."]}, "run_times": {"this_property": ["HSE06 single point with band energies, 2 runs (6 atoms, 216 k-points, bands at 13 k-points, spin-polarised): 35 to 44 s each on 16 vCPUs (AMD EPYC).", "HSE06 single point (6 atoms, 216 k-points, spin-polarised): 27 s on 16 vCPUs (AMD EPYC).", "Together these used 28 vCPU-minutes."]}}